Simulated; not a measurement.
{"formula": "Na2ZnSi2O6", "space_group": "Fdd2", "property": "Raman spectrum", "method": {"name": "harmonic modes at Γ, from force constants, Born charges and Raman tensors by perturbation theory in r²SCAN, with Placzek's formula for a powder's areas at 532 nm and 300 K, off resonance", "program": "The DFT code, with our own scripts for the modes, their symmetries and their areas", "known_error": "In our tests on 40 insulators, half of 110 measured Raman lines were met within 1.4%, and nine in ten within 7%; the line of largest area was the one that is measured strongest in 8 of 10 crystals (whose spectra we took from memory), and no efficiency was set against a measured one."}, "notes": ["Strongest means of largest area. Widths aren't calculated, and a narrow line may stand taller.", "Only a few kinds of bond are examined in naming a mode's motion, so it may also stretch others.", "Stability away from Γ wasn't calculated.", "The remaining notes are on the crystal's structure and ground state.", "The gap in r²SCAN is typically 20 to 30% too narrow, by our tests."], "values": {"lines_allowed_by_symmetry": 63, "strongest_line_cm-1": 404, "strongest_line_percent_of_area": 18, "strongest_line_efficiency_1e-9_per_cm_per_sr": 15, "total_efficiency_1e-9_per_cm_per_sr": 83, "lines": [{"frequency_cm-1": 79, "symmetry": "B1", "area_percent_of_strongest": 5, "kinetic_energy_and_motion": "O 65%, Na 27%"}, {"frequency_cm-1": 86, "symmetry": "A1", "area_percent_of_strongest": 9, "kinetic_energy_and_motion": "O 64%, Si 21%"}, {"frequency_cm-1": 91, "symmetry": "B2", "area_percent_of_strongest": "<1", "kinetic_energy_and_motion": "Zn 43%, Na 33%, O 20%"}, {"frequency_cm-1": 102, "symmetry": "A2", "area_percent_of_strongest": "<1", "kinetic_energy_and_motion": "Zn 53%, O 25%"}, {"frequency_cm-1": 112, "symmetry": "B1", "area_percent_of_strongest": 5, "kinetic_energy_and_motion": "O 53%, Si 30%"}, {"frequency_cm-1": 126, "symmetry": "A1", "area_percent_of_strongest": 47, "kinetic_energy_and_motion": "O 59%, Na 31%"}, {"frequency_cm-1": 141, "symmetry": "B1", "area_percent_of_strongest": 3, "kinetic_energy_and_motion": "Na 59%, O 26%"}, {"frequency_cm-1": 143, "symmetry": "A2", "area_percent_of_strongest": "<1", "kinetic_energy_and_motion": "Na 89%"}, {"frequency_cm-1": 148, "symmetry": "B1", "area_percent_of_strongest": 5, "kinetic_energy_and_motion": "Zn 63%, O 27%"}, {"frequency_cm-1": 151, "symmetry": "B2", "area_percent_of_strongest": "<1", "kinetic_energy_and_motion": "Na 70%, Zn 18%"}, {"frequency_cm-1": 152, "symmetry": "A1", "area_percent_of_strongest": "<1", "kinetic_energy_and_motion": "Na 42%, Zn 36%, O 15%"}, {"frequency_cm-1": 164, "symmetry": "A2", "area_percent_of_strongest": "<1", "kinetic_energy_and_motion": "O 45%, Si 30%"}, {"frequency_cm-1": 169, "symmetry": "A1", "area_percent_of_strongest": 4, "kinetic_energy_and_motion": "Na 71%, O 20%"}, {"frequency_cm-1": 189, "symmetry": "B1", "area_percent_of_strongest": 3, "kinetic_energy_and_motion": "Na 64%, O 18%, Zn 17%"}, {"frequency_cm-1": 190, "symmetry": "B2", "area_percent_of_strongest": 7, "kinetic_energy_and_motion": "O 42%, Zn 30%, Na 24%"}, {"frequency_cm-1": 202, "symmetry": "A2", "area_percent_of_strongest": "<1", "kinetic_energy_and_motion": "Na 70%, O 21%"}, {"frequency_cm-1": 211, "symmetry": "B2", "area_percent_of_strongest": "<1", "kinetic_energy_and_motion": "Na 58%, Zn 27%"}, {"frequency_cm-1": 219, "symmetry": "A2", "area_percent_of_strongest": "<1", "kinetic_energy_and_motion": "Na 50%, O 32%"}, {"frequency_cm-1": 232, "symmetry": "A1", "area_percent_of_strongest": 4, "kinetic_energy_and_motion": "Na 77%, O 17%"}, {"frequency_cm-1": 235, "symmetry": "B2", "area_percent_of_strongest": 11, "kinetic_energy_and_motion": "O 62%, Na 18%"}, {"frequency_cm-1": 235, "symmetry": "B1", "area_percent_of_strongest": 3, "kinetic_energy_and_motion": "Na 68%, O 19%"}, {"frequency_cm-1": 240, "symmetry": "A2", "area_percent_of_strongest": 4, "kinetic_energy_and_motion": "O 68%, Na 27%"}, {"frequency_cm-1": 243, "symmetry": "B2", "area_percent_of_strongest": 2, "kinetic_energy_and_motion": "O 58%, Na 31%"}, {"frequency_cm-1": 251, "symmetry": "B1", "area_percent_of_strongest": 2, "kinetic_energy_and_motion": "O 52%, Na 36%"}, {"frequency_cm-1": 255, "symmetry": "A1", "area_percent_of_strongest": 6, "kinetic_energy_and_motion": "O 38%, Na 33%, Zn 18%"}, {"frequency_cm-1": 269, "symmetry": "B2", "area_percent_of_strongest": 5, "kinetic_energy_and_motion": "Na 46%, O 46%"}, {"frequency_cm-1": 273, "symmetry": "A2", "area_percent_of_strongest": "<1", "kinetic_energy_and_motion": "O 66%, Na 28%"}, {"frequency_cm-1": 281, "symmetry": "A1", "area_percent_of_strongest": 7, "kinetic_energy_and_motion": "O 85%"}, {"frequency_cm-1": 287, "symmetry": "B1", "area_percent_of_strongest": 2, "kinetic_energy_and_motion": "O 69%, Zn 15%"}, {"frequency_cm-1": 337, "symmetry": "B2", "area_percent_of_strongest": "<1", "kinetic_energy_and_motion": "O 51%, Zn 27%, Si 21%"}, {"frequency_cm-1": 343, "symmetry": "A2", "area_percent_of_strongest": "<1", "kinetic_energy_and_motion": "O 63%, Si 26%"}, {"frequency_cm-1": 375, "symmetry": "A1", "area_percent_of_strongest": 60, "kinetic_energy_and_motion": "O 70%, Si 28%"}, {"frequency_cm-1": 383, "symmetry": "B1", "area_percent_of_strongest": 6, "kinetic_energy_and_motion": "O 52%, Si 26%, Zn 21%"}, {"frequency_cm-1": 404, "symmetry": "A1", "area_percent_of_strongest": 100, "kinetic_energy_and_motion": "O 82%"}, {"frequency_cm-1": 405, "symmetry": "B2", "area_percent_of_strongest": 8, "kinetic_energy_and_motion": "O 88%"}, {"frequency_cm-1": 405, "symmetry": "B1", "area_percent_of_strongest": 33, "kinetic_energy_and_motion": "O 76%"}, {"frequency_cm-1": 407, "symmetry": "A2", "area_percent_of_strongest": "<1", "kinetic_energy_and_motion": "O 90%"}, {"frequency_cm-1": 437, "symmetry": "A1", "area_percent_of_strongest": 25, "kinetic_energy_and_motion": "O 69%, Si 31%"}, {"frequency_cm-1": 439, "symmetry": "B1", "area_percent_of_strongest": 7, "kinetic_energy_and_motion": "O 62%, Si 32%"}, {"frequency_cm-1": 455, "symmetry": "A2", "area_percent_of_strongest": "<1", "kinetic_energy_and_motion": "O 94%"}, {"frequency_cm-1": 462, "symmetry": "B2", "area_percent_of_strongest": "<1", "kinetic_energy_and_motion": "O 94%"}, {"frequency_cm-1": 485, "symmetry": "A2", "area_percent_of_strongest": "<1", "kinetic_energy_and_motion": "O 75%, Si 22%"}, {"frequency_cm-1": 485, "symmetry": "B2", "area_percent_of_strongest": "<1", "kinetic_energy_and_motion": "O 69%, Si 23%"}, {"frequency_cm-1": 534, "symmetry": "B2", "area_percent_of_strongest": "<1", "kinetic_energy_and_motion": "O 70%, Si 26%"}, {"frequency_cm-1": 557, "symmetry": "A1", "area_percent_of_strongest": 9, "kinetic_energy_and_motion": "O 78%, Si 19%"}, {"frequency_cm-1": 567, "symmetry": "B1", "area_percent_of_strongest": "<1", "kinetic_energy_and_motion": "O 78%, Si 16%"}, {"frequency_cm-1": 575, "symmetry": "A2", "area_percent_of_strongest": 1, "kinetic_energy_and_motion": "O 80%, Si 17%"}, {"frequency_cm-1": 646, "symmetry": "B1", "area_percent_of_strongest": 12, "kinetic_energy_and_motion": "O 64%, Si 34%"}, {"frequency_cm-1": 647, "symmetry": "A1", "area_percent_of_strongest": 40, "kinetic_energy_and_motion": "O 65%, Si 35%"}, {"frequency_cm-1": 696, "symmetry": "B2", "area_percent_of_strongest": 4, "kinetic_energy_and_motion": "Si 85%; stretches Si–O"}, {"frequency_cm-1": 698, "symmetry": "A2", "area_percent_of_strongest": "<1", "kinetic_energy_and_motion": "Si 84%, O 16%; stretches Si–O"}, {"frequency_cm-1": 899, "symmetry": "B1", "area_percent_of_strongest": "<1", "kinetic_energy_and_motion": "O 79%, Si 21%; stretches Si–O"}, {"frequency_cm-1": 899, "symmetry": "A1", "area_percent_of_strongest": 1, "kinetic_energy_and_motion": "O 79%, Si 21%; stretches Si–O"}, {"frequency_cm-1": 907, "symmetry": "B2", "area_percent_of_strongest": "<1", "kinetic_energy_and_motion": "O 83%, Si 16%; stretches Si–O"}, {"frequency_cm-1": 931, "symmetry": "A2", "area_percent_of_strongest": "<1", "kinetic_energy_and_motion": "O 87%; stretches Si–O"}, {"frequency_cm-1": 974, "symmetry": "B1", "area_percent_of_strongest": 18, "kinetic_energy_and_motion": "O 62%, Si 37%; stretches Si–O"}, {"frequency_cm-1": 981, "symmetry": "A1", "area_percent_of_strongest": 40, "kinetic_energy_and_motion": "O 61%, Si 39%; stretches Si–O"}, {"frequency_cm-1": 1000, "symmetry": "B2", "area_percent_of_strongest": 23, "kinetic_energy_and_motion": "O 58%, Si 42%; stretches Si–O"}, {"frequency_cm-1": 1003, "symmetry": "A2", "area_percent_of_strongest": 1, "kinetic_energy_and_motion": "O 63%, Si 37%; stretches Si–O"}, {"frequency_cm-1": 1014, "symmetry": "A1", "area_percent_of_strongest": 27, "kinetic_energy_and_motion": "O 61%, Si 39%; stretches Si–O"}, {"frequency_cm-1": 1020, "symmetry": "B2", "area_percent_of_strongest": 9, "kinetic_energy_and_motion": "O 84%, Si 16%; stretches Si–O"}, {"frequency_cm-1": 1040, "symmetry": "B1", "area_percent_of_strongest": 2, "kinetic_energy_and_motion": "O 60%, Si 40%; stretches Si–O"}, {"frequency_cm-1": 1076, "symmetry": "A2", "area_percent_of_strongest": 1, "kinetic_energy_and_motion": "O 70%, Si 30%; stretches Si–O"}], "optical_modes_by_where_symmetry_allows_them": {"Raman": "16A2", "Raman and infrared": "15A1 + 16B1 + 16B2"}, "mean_electronic_permittivity": 2.5}, "structure": {"cell": {"a": 7.11, "b": 21.394, "c": 7.393}, "sites": [["Na", "16b", 0.0178, 0.1726, 0], ["Zn", "8a", 0, 0, 0.0242], ["Si", "16b", 0.0357, 0.1668, 0.548], ["O", "16b", 0.0275, 0.2677, 0.1326], ["O", "16b", 0.0473, 0.4216, 0.6524], ["O", "16b", 0.0963, 0.1184, 0.7143]], "relaxed_in": "r²SCAN", "starting_structure": "a measured one from the Crystallography Open Database"}, "ground_state": {"method": "r²SCAN", "program": "dft", "energy_above_hull_meV_per_atom": 0, "magnetic_order": "none"}, "notes_on_the_results": {"notes": ["A spectrum might not resolve the strongest and the lines at 404.5 and 404.6 cm⁻¹. As one line, they would have an efficiency of 20.5 × 10⁻⁹ per cm and steradian, but only vibrations that symmetry makes equal count as one line here.", "In the vibration at 404 cm⁻¹, with the largest move of an atom taken as 0.1 Å, the first-order changes of length include +0.01 to +0.02 Å for Si–O (1.60 to 1.66 Å long, and changing most at 1.66), 0.00 to +0.05 Å for Zn–O (1.93 to 1.96 Å long, and changing most at 1.93) and −0.11 to +0.02 Å for Na–O (2.26 to 2.51 Å long, and changing most at 2.26).", "For the three strongest lines, the sites with at least 15% of the kinetic energy are: O1 (75%) in the A1 line at 404 cm⁻¹; O2 (42%) and Si (28%) in the A1 line at 375 cm⁻¹; O1 (34%), Na (31%) and O3 (19%) in the A1 line at 126 cm⁻¹. An element's sites are numbered in the structure's order.", "Polar modes are given at their transverse frequencies, with only the Raman area that is scattered within about 15 cm⁻¹ of those. Their longitudinal and oblique waves scatter at other frequencies, up to 1093 cm⁻¹, and are left out of the lines, the total and the shares."]}, "run_times": {"this_property": ["r²SCAN DFPT Γ-point phonons, permittivity and Born charges with their ground state (22 atoms, 48 k-points, further k-points of its own for the field's response): 3.9 min on 4 vCPUs (Intel Xeon 6975P-C).", "r²SCAN DFPT Raman tensors and χ⁽²⁾ with their ground state (22 atoms, 9 k-points, 72-point k-mesh for the density and further k-points of its own for the field's response): 37 s on 16 vCPUs (AMD EPYC).", "Together these used 25 vCPU-minutes."]}}